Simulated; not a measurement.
{"formula": "Y7Te2", "space_group": "Pnma", "property": "magnetic ground state among collinear orders", "method": {"name": "r²SCAN+rVV10", "program": "dft", "known_error": "On metals with no moment on V to Ni or in an f shell in our tests, it told rightly whether a magnet has a net moment or is an antiferromagnet in 4 of 7, gave moments to 7 of 18 that have no magnetic order, and made weak magnets' moments several times too large. Its competing phases and elements may have used any of our builds. Put on one zero, their energies agreed within 0.13 meV per atom in nine of ten, but about one magnetic run in fifty ended in another state."}, "notes": ["The moments are spins alone, and a site's is that within a sphere whose radius is about 0.4 of its atom's shortest bond.", "A label such as Y1 counts that element's sites, in the structure's order.", "The values with spin–orbit coupling rest on a further run, with no atom moved and the spins started along c. All the others leave it out.", "The polarisation is averaged over about 0.1 eV.", "r²SCAN+rVV10 can give a metal moments that are too large, or that the real one lacks, and can choose the wrong order."], "caution": "Some of these results are doubtful; see the notes after them.", "values": {"magnetic_order": "ferrimagnetic", "kind_of_order_is_decided_in_this_method": false, "net_moment_μB_per_formula_unit": 0.44, "magnetisation_T": 0.018, "site_moments_μB": {"Y1": [0.13, -0.13], "Y2": [0.15, -0.15], "Y3": [0.11, -0.05], "Y4": [0.2, -0.08], "Y5": [0.17, -0.1], "Y6": 0.02, "Y7": [0.32, -0.32]}, "spin_polarisation_at_fermi_level_percent": 2, "with_spin_orbit": {"sizes_of_spin_moments_μB": {"Y": {"from": 0.02, "to": 0.32}}, "net_spin_moment_μB_per_formula_unit": 0.39}, "without_it_on_the_same_k_points": {"sizes_of_spin_moments_μB": {"Y": {"from": 0.02, "to": 0.32}}, "net_spin_moment_μB_per_formula_unit": 0.39}, "list_of_orders": [{"order": "the ground state's order (spins opposed in all of the Y2–Y7 pairs at 4.34 Å and none of the Y4–Y7 pairs at 5.79 Å)", "energy_meV_per_magnetic_atom": -32}, {"order": "spins opposed in all of the Y2–Y7 pairs at 4.34 Å, all of the Y4–Y7 pairs at 5.79 Å and none of the Y2–Y4 pairs at 6.24 Å", "energy_meV_per_magnetic_atom": -29}, {"order": "spins opposed in all of the Y2–Y7 pairs at 4.34 Å, none of the Y4–Y7 pairs at 5.79 Å and all of the Y2–Y4 pairs at 6.24 Å", "energy_meV_per_magnetic_atom": -29}, {"order": "spins opposed in all of the Y2–Y6 pairs at 3.35 Å, none of the Y3–Y4 pairs at 4.17 Å, all of the Y2–Y7 pairs at 4.34 Å, none of the Y3–Y4 pairs at 5.75 Å, none of the Y3–Y5 pairs at 5.76 Å, none of the Y4–Y7 pairs at 5.79 Å and all of the Y2–Y4 pairs at 6.24 Å", "energy_meV_per_magnetic_atom": 0}]}, "structure": {"cell": {"a": 23.055, "b": 3.957, "c": 12.231}, "sites": [["Y", "4c", 0.0251, 0.25, 0.1118], ["Y", "4c", 0.0992, 0.25, 0.8513], ["Y", "4c", 0.1712, 0.25, 0.507], ["Y", "4c", 0.2789, 0.25, 0.2333], ["Y", "4c", 0.3458, 0.25, 0.566], ["Y", "4c", 0.4291, 0.25, 0.1371], ["Y", "4c", 0.4475, 0.25, 0.8582], ["Te", "4c", 0.1433, 0.25, 0.2576], ["Te", "4c", 0.2313, 0.25, 0.9353]], "relaxed_in": "r²SCAN+rVV10", "starting_structure": "a calculated one from the Materials Project"}, "ground_state": {"method": "r²SCAN+rVV10", "program": "dft", "energy_above_hull_meV_per_atom": 51}, "notes_on_the_results": {"notes": ["By their coarse meshes of k-points, the list's energies can be several meV off.", "The magnetic order is undecided, since the lowest states are too close to rank with confidence. One of them has opposed spins and no net moment, and the values are for another. Spins are parallel out to 5.82 Å, and opposed in all of the Y4–Y7 pairs at 6.01 Å and in all at 6.70 Å. That leaves out the Y atoms with smaller moments.", "This is the lowest state found from 84 collinear starts. The list's distances and energies, per magnetic atom, are from rougher runs with fewer k-points, on one structure close to the final one. With the two compared states relaxed and with the full k-points, this state lies 26 meV per magnetic atom below parallel spins. The list leaves out further states, from +4.0 up. The atoms that count as magnetic here are 2/7 of the Y.", "In its magnetic order, a distortion shifts atoms by up to 0.03 Å, which is averaged out in the structure that is given. Before that averaging, half of Y4 has 4 Te (1 at 3.15, 2 at 3.19 and 1 at 3.77 Å) and half has 4 Te (1 at 3.13, 2 at 3.16 and 1 at 3.84 Å)."]}}